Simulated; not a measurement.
{"formula": "Na2ZnB6O11", "space_group": "C2/c", "property": "surface energy and band edges", "of": {"face": "(1 0 0)", "termination": "half a plane of ZnO, with O at 0.22 Å beneath it as cut"}, "method": {"name": "r²SCAN on a slab, with HSE06 for the band edges that are marked so", "program": "dft", "known_error": "In our tests on ten faces, ionisation energies were on average 0.4 eV off in HSE06 and 0.8 in r²SCAN, and up to 1.1 and 1.7 too low (MgO), and seven faces' affinities 0.3 and 0.4 eV off on average, and up to 0.9 and 1.2; the surface energy is untested."}, "notes": ["The cut parts groups that share a corner in the crystal, and leaves the bridging O on only one of them. Such a face may bond again in a way that wasn't found, and lie much lower.", "The band edges are the crystal's own, and leave out the face's states in the gap.", "The cut leaves half of one plane on each side, and a face that ends in a whole plane can have very different values.", "The cut breaks 9.5 Na–O (2.45 to 2.55 Å), 2.4 B–O (1.46 Å) and 2.4 Zn–O (1.87 Å) bonds per nm², besides 2.4 Zn–O (2.61 Å) contacts, for the two new faces together.", "The slab is bare and stoichiometric. A learned potential (PET-OMat) chose its cut and starting positions, from which r²SCAN relaxed it, with its middle held. A reconstruction may have been missed.", "The remaining notes are on the crystal's structure and ground state.", "The gap in r²SCAN is typically 20 to 30% too narrow, by our tests."], "caution": "Some of these results are doubtful; see the notes after them.", "structure": {"cell": {"a": 10.679, "b": 7.397, "c": 11.443, "beta": 111.96}, "sites": [["Na", "8f", 0.1441, 0.0874, 0.0352], ["Zn", "4e", 0, 0.3663, 0.25], ["B", "8f", 0.0931, 0.2981, 0.5118], ["B", "8f", 0.1188, 0.2937, 0.7361], ["B", "8f", 0.2356, 0.476, 0.1517], ["O", "4e", 0, 0.6274, 0.25], ["O", "8f", 0.022, 0.2351, 0.3962], ["O", "8f", 0.084, 0.2078, 0.6131], ["O", "8f", 0.1772, 0.4493, 0.5315], ["O", "8f", 0.1863, 0.1711, 0.8413], ["O", "8f", 0.2095, 0.453, 0.7496]], "relaxed_in": "r²SCAN", "starting_structure": "a calculated one from the Materials Project", "slab": {"atoms": 200, "thickness_A": 24.8, "surface_cell": {"a": 7.4, "b": 11.44, "gamma": 90.0}}}, "values": {"surface_energy_J_per_m2": 0.68, "ionisation_energy_eV": 7.18, "electron_affinity_eV": 1.78, "ionisation_energy_hse06_eV": 8.07, "electron_affinity_hse06_eV": 1.36, "gap_at_face_eV": 4.7, "filled_surface_states_above_valence_top_eV": 0.5, "empty_surface_states_below_conduction_bottom_eV": 0.2, "tensile_surface_stress_averaged_over_directions_N_per_m": 0.7, "outer_atoms_move_out_from_slab_middle_A": {"Zn": -0.02, "O": 0.17}}, "ground_state": {"method": "r²SCAN", "program": "dft", "energy_above_hull_meV_per_atom": 8, "magnetic_order": "none"}, "notes_on_the_results": {"notes": ["Relaxing forms new B–O bonds of 1.49 Å in place of severed ones.", "It moves O atoms by up to 1.3 Å, so the values are of a face that has rearranged, and may no longer end as it was cut.", "The surface stress isn't converged with thickness: a thinner slab gives 0.5 N/m.", "The remaining notes are on the crystal's structure and ground state.", "The crystal's relaxation began in space group Cc with 40 atoms in the primitive cell, and ended within 0.03 Å of the higher symmetry of space group C2/c."]}, "run_times": {"this_property": ["The learned potential PET-OMat, first guess at the structure, which DFT may not use (40 atoms): 22 s on 4 vCPUs (AMD EPYC).", "The learned potential PET-OMat, screening and relaxations of candidate slabs, 4 runs: from 4.9 min (at most 128 atoms, 1 face) to 22 min (at most 128 atoms, 12 faces) on 16 vCPUs (AMD EPYC), summing to 44 min.", "r²SCAN relaxation in a fixed cell, 7 runs (6 k-points, cell with vacuum): from 27 s (80 atoms, 7 steps) to 3.3 min (200 atoms, 8 steps) on 16 vCPUs, summing to 12 min.", "r²SCAN single point, 11 runs: from 14 s (40 atoms, 40 k-points) to 87 s (80 atoms, 8 k-points, cell with vacuum) on 16 vCPUs, summing to 6.5 min.", "r²SCAN single point, 2 runs (40 atoms, 30 k-points): 32 to 55 s each on 4 vCPUs (Intel Xeon).", "r²SCAN single point with band energies, 3 runs (bands at 17 k-points, cell with vacuum): from 2.5 min (120 atoms, 6 k-points) to 6.3 min (200 atoms, 6 k-points) on 16 vCPUs (Intel Xeon), summing to 12 min.", "r²SCAN single point with band energies, 2 runs (40 atoms, bands at 1 k-point): 18 s (15 k-points) and 26 s (24 k-points) on 4 vCPUs (Intel Xeon).", "HSE06 single point with band energies (40 atoms, 15 k-points, bands at 2 k-points): 27 s on 16 vCPUs (AMD EPYC).", "HSE06 single point, 3 runs (4 k-points, cell with vacuum): from 70 s (80 atoms) to 2.1 min (120 atoms) on 16 vCPUs, summing to 5.3 min.", "Together these used 21 vCPU-hours.", "These runs were for 4 cuts of its faces together."]}}